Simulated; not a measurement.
{"step": "Ta(N(CH3)2)3(NH)* → Ta(HN(CH3)2)(N(CH3)2)2N*", "face": "ε-TaN(10-11)", "about": "Part of a network of reactions for the thermal atomic layer deposition of TaN on itself. The slab was cut from the crystal at rev-vdW-DF2's lattice (a = 5.210, c = 2.913 Å), and is 9.2 Å thick, with its lowest 58% of atoms held and N outermost. In rev-vdW-DF2 it had the lowest surface energy of 12 endings with the film's own formula, of 4 low-index faces that aren't polar, each in its smallest cell. In rev-vdW-DF2's tests of this slab with Cl, CO and an adatom, a finer k-mesh than the energies' moved an energy of adsorption by up to 0.02 eV (0.7%), a wider cell (where the site was the same) by 0.006 eV (0.3%), and more held layers by 0.03 eV (1.1%), where the percentages are of those energies' mean size. Vibrations are taken on a rigid slab, so by the reduced mass the stretch of a bond to one of its N, other than H's, can be a quarter or more too low. The film is taken to be this form of the crystal, though it may grow in another, or be amorphous.", "method": "Plane-wave PAW DFT in our DFT code. rev-vdW-DF2 made the structures and vibrations, from starts that learned potentials proposed, and r²SCAN+rVV10, optB88-vdW and RPBE are single points on those structures. optB88-vdW is close kin to rev-vdW-DF2, so their agreement shows little, and RPBE has no dispersion, so it binds large fragments too weakly. A star marks what is adsorbed. Each fragment is alone in its cell on a clean face, where a film that grows is crowded and rough. Energies are electronic, with no zero-point energy unless they say so. The slab is Ta84N84, with its lowest 98 atoms held, in a cell of 1.96 nm² by 27.5 Å, with a dipole correction. Its k-mesh is 2×2 shifted for structures and 2×2 shifted for energies, which are extrapolated from a Gaussian smearing of 0.2 eV. Each energy had a search for lower electronic states. rev-vdW-DF2's also tested for a magnet, and the other methods have spin only where it found one. Wavenumbers are with the slab held still, so by the reduced mass the stretch of a bond to one of its atoms is too low, by up to about half where that atom is much the lighter. Reactants and products are each at their lowest found, and apart, from runs that aren't among those timed here. Atoms count as bonded within 1.22 times the sum of their covalent radii plus 0.1 Å, and hollows of different stacking aren't told apart.", "search": "The learned potential PET-MAD began 18 scans and 40 guesses with the bonds half made, and refined the lowest, which it also tried at 24 other places. Another learned potential climbed from 32 copies of the lowest tops. DFT tried 3 of the lowest paths, and a lower one may exist. Moves between sites and conformers are taken to be faster than the step. One calculator jumped between all these structures, which is the likely cause of any warning on its trajectory's energy.", "known_errors": ["Against 15 barriers of small molecules on Ru, Rh, Ir and NiAl, derived from measurements (three are those of functionals that match molecular beams, one of them RPBE), the mean absolute error was 0.41 eV (46% of the mean size) in rev-vdW-DF2, 0.50 (55%) in r²SCAN+rVV10, 0.35 (39%) in optB88-vdW and 0.16 (18%) in RPBE. On average rev-vdW-DF2 put the 7 from the gas 0.56 eV (77%) too low, the 5 splittings on the surface 0.29 eV (31%) too low and the 3 recombinations 0.28 eV (22%) too high. In rev-vdW-DF2, 29 differences between them of over 0.2 eV (0.87 on average) were 58% off, and 86% had the right sign. So rev-vdW-DF2 missed our pass mark (0.2 eV and 25%, with differences under 50% off and 85% right in sign). RPBE met it. Trends between faces are barely tested. No measured case had a halogen, a precursor or a large ligand, or was on Mo or a silicide.", "In all 26 whole reactions that were checked against tabulated enthalpies (of metal halides, carbonyls and RuO₄), all four methods put the way from the gaseous precursor to the film too far uphill, by a mean 1.6 to 1.9 eV a molecule (47% to 57% of the mean size). Their spread doesn't show this error, and how it's shared among the steps is unknown.", "A random 162 steps were searched again on PET-MAD alone, about three times as hard and from another seed. In rev-vdW-DF2 its top was over 0.1 eV lower (about 14% of a typical barrier) in 24, and that much higher in 11. Only 10 of the lower ones were converged saddles that lead to the products, and those were at most 0.5 eV lower.", "As a test of the program alone, VASP made r²SCAN+rVV10 single points on the same structures for 1099 steps of smaller fragments without spin. Its barriers differed from our DFT code's by a mean 0.004 eV (0.6% of their mean size), and by at most 0.03."], "outcome": "The top is a saddle that was converged on DFT's forces, with a negative curvature along its mode. DFT relaxations from its two sides gave the structures before and after it. Those could stop at 0.05 eV/Å, so either may be a shelf and no true minimum.", "top_above_the_reactants_eV": {"rev-vdW-DF2": 1.34, "r²SCAN+rVV10": 1.39, "optB88-vdW": 1.37, "RPBE": 1.28, "range": "0.11 eV, 8% of their mean size (0.05 eV without RPBE)"}, "reaction_energy_eV": {"rev-vdW-DF2": 0.38, "r²SCAN+rVV10": 0.49, "optB88-vdW": 0.4, "RPBE": 0.24, "range": "0.25 eV, 66% of their mean size (0.11 eV without RPBE)", "signs": "agree"}, "rates": {"about": "By transition-state theory, at kT/h over the highest in free energy of the top and the two sides, with no tunnelling, diffusion or count of equivalent paths. Where two fragments meet, a constant is per site, and is to be multiplied by both coverages. The adsorbate's atoms vibrate harmonically on a rigid slab, with imaginary modes and those under 50 cm⁻¹ raised to that, which understates the entropy of what is loosely bound.", "°C": [200, 300, 400], "forward": {"rev-vdW-DF2_zero_point_change_to_the_top_eV": -0.11, "rev-vdW-DF2_prefactor_over_the_top_at_300_°C_per_s": "9.0e+12", "log10_rate_constant_per_s": {"rev-vdW-DF2": [-0.2, 2.2, 3.8], "r²SCAN+rVV10": [-0.7, 1.7, 3.4], "optB88-vdW": [-0.5, 1.9, 3.6], "RPBE": [0.5, 2.7, 4.3], "range": [1.2, 1.0, 0.9], "range_without_RPBE": [0.5, 0.5, 0.4]}}, "backward": {"rev-vdW-DF2_zero_point_change_to_the_top_eV": -0.15, "rev-vdW-DF2_prefactor_over_the_top_at_300_°C_per_s": "8.3e+11", "log10_rate_constant_per_s": {"rev-vdW-DF2": [3.3, 4.8, 5.9], "r²SCAN+rVV10": [3.9, 5.3, 6.3], "optB88-vdW": [3.2, 4.7, 5.8], "RPBE": [2.4, 4.1, 5.3], "range": [1.5, 1.2, 1.0], "range_without_RPBE": [0.7, 0.6, 0.5]}}}, "in_rev-vdW-DF2": {"apart": {"Ta(N(CH3)2)3(NH)*": "Ta to 1 N and 4 Ta; N to 1 Ta; N to 2 Ta", "Ta(HN(CH3)2)(N(CH3)2)2N*": "Ta to 1 N and 2 Ta; N to 1 Ta; N to 2 Ta"}, "along_the_path": {"before": {"eV_against_the_top_on_the_structures_mesh": -1.34, "parting_N29–H30_Å": 1.03, "forming_N6–H30_Å": 2.65, "bonded": "Ta to 1 N and 4 Ta; N to 1 Ta; N to 2 Ta"}, "top": {"eV_against_the_top_on_the_structures_mesh": 0.0, "parting_N29–H30_Å": 1.28, "forming_N6–H30_Å": 1.32, "bonded": "Ta to 1 N and 4 Ta; N to 1 Ta; N to 2 Ta"}, "after": {"eV_against_the_top_on_the_structures_mesh": -0.89, "parting_N29–H30_Å": 2.79, "forming_N6–H30_Å": 1.03, "bonded": "Ta to 1 N and 4 Ta; N to 1 Ta; N to 2 Ta"}}, "at_the_top": {"bonds_to_the_slab_Å": {"Ta1–N(s)": [2.23], "Ta1–Ta(s)": [2.88, 3.03, 3.31, 3.33], "N15–Ta(s)": [2.2], "N29–Ta(s)": [2.03, 2.32]}, "own_bonds_Å": {"Ta1–N6": 2.31, "C2–N6": 1.47, "N6–C7": 1.47, "Ta1–N15": 2.21, "C11–N15": 1.48, "N15–C16": 1.48, "Ta1–N24": 2.02, "C20–N24": 1.44, "N24–C25": 1.46, "Ta1–N29": 2.06, "Ta1–H30": 2.21, "N6–H30": 1.32, "N29–H30": 1.28}, "bader_charge_e": -0.62, "bader_charges_e": {"Ta1": 1.93, "C2": 0.33, "N6": -1.1, "C7": 0.32, "C11": 0.28, "N15": -1.2, "C16": 0.31, "C20": 0.36, "N24": -1.13, "C25": 0.32, "N29": -1.49}, "work_function_eV": {"clean": 4.27, "with_it": 3.66}, "d_band_centre_of_the_bonded_atoms_when_clean_eV": 0.9, "largest_move_of_a_slab_atom_Å": 0.24, "wavenumbers_cm-1": "1434i 54 77 79 88 115 124 126 141 145 155 164 191 202 208 223 245 252 257 273 279 286 291 316 324 349 355 361 435 472 498 526 539 699 895 903 929 1013 1031 1036 1042 1062 1072 1091 1098 1102 1118 1122 1124 1197 1203 1223 1344 1378 1384 1386 1397 1403 1406 1412 1414 1416 1418 1425 1431 1437 1442 1444 1447 1455 1468 1511 2592 2860 2880 2882 2891 2910 2911 2913 2916 2938 2940 2968 3006 3017 3030 3037 3042 3064", "structure_Å": "Ta1 0.00 0.00 1.42; C2 -1.16 0.10 4.52; H3 -2.08 0.53 4.96; H4 -0.80 -0.68 5.21; H5 -0.39 0.88 4.48; N6 -1.41 -0.46 3.19; C7 -2.35 -1.59 3.34; H8 -2.63 -2.00 2.37; H9 -3.27 -1.26 3.84; H10 -1.91 -2.40 3.96; C11 2.19 -1.81 2.51; H12 2.77 -2.75 2.51; H13 1.92 -1.56 3.55; H14 2.84 -1.02 2.11; N15 0.96 -1.97 1.69; C16 0.21 -3.10 2.26; H17 0.80 -4.03 2.16; H18 0.02 -2.92 3.34; H19 -0.74 -3.25 1.74; C20 2.20 2.01 2.40; H21 2.89 1.21 2.12; H22 2.38 2.88 1.69; H23 2.47 2.39 3.40; N24 0.82 1.59 2.36; C25 -0.05 2.68 2.81; H26 0.18 2.96 3.86; H27 0.09 3.58 2.18; H28 -1.11 2.41 2.75; N29 -1.98 0.13 0.89; H30 -2.08 0.07 2.17; Ta(s) 0.47 0.79 -1.31; Ta(s) -2.02 -1.54 -0.72; Ta(s) 1.30 -1.97 -0.48; Ta(s) -2.19 1.64 -0.45; N(s) 1.79 -0.01 0.10"}}, "run_times": ["a search for a fragment's poses with the learned potential PET-MAD (198 atoms): 2,008 s on 16 vCPUs (Intel Xeon).", "a search for a step's saddles with the learned potential PET-MAD (198 atoms): 2,573 s on 16 vCPUs (AMD EPYC).", "rev-vdW-DF2 search for a saddle and its ends in our DFT code, with the learned potential PET-MAD choosing the steps, 2 runs (198 atoms): 3,657 to 12,050 s each on 16 vCPUs (Intel Xeon).", "rev-vdW-DF2 relaxation of a slab in our DFT code (168 atoms): 202 s on 16 vCPUs (Intel Xeon).", "a run of our DFT code that needed more memory, 2 runs (168 to 198 atoms): 312 to 705 s each on 16 vCPUs (AMD EPYC, Intel Xeon).", "rev-vdW-DF2 single point on a slab in our DFT code, with a search for lower electronic states, 2 runs (168 to 198 atoms): 890 to 1,953 s each on 32 vCPUs (AMD EPYC, Intel Xeon).", "r²SCAN+rVV10 single point on a slab in our DFT code, with a search for lower electronic states, 2 runs (168 to 198 atoms): 542 to 1,000 s each on 16 vCPUs (AMD EPYC, Intel Xeon).", "optB88-vdW single point on a slab in our DFT code, with a search for lower electronic states, 2 runs (168 to 198 atoms): 467 to 496 s each on 16 vCPUs (Intel Xeon).", "RPBE single point on a slab in our DFT code, with a search for lower electronic states, 2 runs (168 to 198 atoms): 431 to 725 s each on 16 vCPUs (Intel Xeon).", "rev-vdW-DF2 single point on a slab in our DFT code, with a search for lower electronic states (168 atoms): 192 s on 16 vCPUs (AMD EPYC).", "searches for saddles and their ends with a learned potential, and not DFT (198 atoms): 30 s on one shared H100.", "rev-vdW-DF2 force constants of an adsorbate by finite differences in our DFT code, 5 runs (198 atoms): 3,619 to 6,521 s each on 16 vCPUs (AMD EPYC, Intel Xeon)."]}